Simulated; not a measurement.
{"formula": "SrHfO3", "space_group": "Pm-3m", "property": "surface energy and band edges", "of": {"face": "(1 1 0)", "termination": "half a plane of O, with SrHfO at 1.46 Å beneath it as cut"}, "method": {"name": "r²SCAN on a slab, with HSE06 for the band edges that are marked so", "program": "dft", "known_error": "In our tests on ten faces, ionisation energies were on average 0.4 eV off in HSE06 and 0.8 in r²SCAN, and up to 1.1 and 1.7 too low (MgO), and seven faces' affinities 0.3 and 0.4 eV off on average, and up to 0.9 and 1.2; the surface energy is untested."}, "notes": ["The band edges are the crystal's own, and leave out the face's states in the gap.", "The cut leaves half of one plane on each side, and a face that ends in a whole plane can have very different values.", "The cut breaks 25.0 Sr–O (2.91 Å) and 8.3 Hf–O (2.06 Å) bonds per nm², for the two new faces together.", "The slab is bare and stoichiometric. A learned potential (PET-OMat) chose its cut and starting positions, from which r²SCAN relaxed it, with its middle held. A reconstruction may have been missed.", "The values leave out spin–orbit coupling.", "The remaining notes are on the crystal's structure and ground state.", "The gap in r²SCAN is typically 20 to 30% too narrow, by our tests."], "caution": "Some of these results are doubtful; see the notes after them.", "structure": {"cell": {"a": 4.118}, "sites": [["Sr", "1a", 0, 0, 0], ["Hf", "1b", 0.5, 0.5, 0.5], ["O", "3c", 0, 0.5, 0.5]], "relaxed_in": "r²SCAN", "starting_structure": "a calculated one from the Materials Project", "slab": {"atoms": 70, "thickness_A": 20.4, "surface_cell": {"a": 5.82, "b": 8.24, "gamma": 90.0}}}, "values": {"surface_energy_J_per_m2": null, "ionisation_energy_eV": 6.33, "electron_affinity_eV": 1.95, "ionisation_energy_hse06_eV": 6.97, "electron_affinity_hse06_eV": 1.61, "gap_at_face_eV": 4.26, "filled_surface_states_above_valence_top_eV": 0.11, "tensile_surface_stress_averaged_over_directions_N_per_m": 1.2, "outer_atoms_move_out_from_slab_middle_A": {"O": -0.58}}, "ground_state": {"method": "r²SCAN", "program": "dft", "energy_above_hull_meV_per_atom": 39, "magnetic_order": "none"}, "notes_on_the_results": {"notes": ["Relaxed in a learned potential, the crystal would itself distort in this face's cell. That may have lowered the surface energy by up to 0.20 J/m², so it isn't given as a value. The slab's free planes may have distorted too, so its other values are less sure.", "The surface energy isn't converged with thickness: a thinner slab gives 1.35 J/m².", "The surface stress isn't converged with thickness: a thinner slab gives 1.4 N/m.", "The remaining notes are on the crystal's structure and ground state.", "The crystal lies 39 meV per atom above another structure of this formula, one from the Materials Project in space group Pnma."]}, "run_times": {"this_property": ["The learned potential PET-OMat, first guess at the structure, which DFT may not use (5 atoms): 21 s on 4 vCPUs (AMD EPYC).", "The learned potential PET-OMat, screening and relaxations of candidate slabs, 3 runs (at most 128 atoms): from 54 s (1 face) to 4.0 min (7 faces) on 16 vCPUs (AMD EPYC), summing to 6.2 min.", "r²SCAN single point, 12 runs: from 6 s (5 atoms, 150 k-points) to 60 s (30 atoms, 15 k-points, cell with vacuum) on 4 vCPUs (AMD EPYC), summing to 4.5 min.", "r²SCAN single point, 9 runs (cell with vacuum): from 19 s (50 atoms, 12 k-points) to 71 s (90 atoms, 9 k-points) on 16 vCPUs, summing to 5.8 min.", "r²SCAN relaxation in a fixed cell (20 atoms, 16 k-points, cell with vacuum, 6 steps): 24 s on 4 vCPUs (AMD EPYC).", "r²SCAN relaxation in a fixed cell, 9 runs (cell with vacuum): from 15 s (30 atoms, 16 k-points, 5 steps) to 1.7 min (90 atoms, 4 k-points, 7 steps) on 16 vCPUs (AMD EPYC), summing to 6.8 min.", "r²SCAN single point with band energies, 5 runs (cell with vacuum): from 15 s (30 atoms, 25 k-points, bands at 23 k-points) to 2.3 min (90 atoms, 9 k-points, bands at 14 k-points) on 16 vCPUs (AMD EPYC), summing to 5.6 min.", "r²SCAN single point with band energies (5 atoms, 5×5×5 k-mesh, bands at 1 k-point): 5 s on 4 vCPUs (AMD EPYC).", "HSE06 single point with band energies (5 atoms, 5×5×5 k-mesh, bands at 1 k-point): 6 s on 16 vCPUs (AMD EPYC).", "HSE06 single point, 3 runs (cell with vacuum): from 30 s (20 atoms, 9 k-points) to 10 min (50 atoms, 6 k-points) on 16 vCPUs (AMD EPYC), summing to 15 min.", "HSE06 single point (60 atoms, 4 k-points, cell with vacuum): 20 min on 32 vCPUs (AMD EPYC).", "Together these used 22 vCPU-hours.", "These runs were for 5 cuts of its faces together."]}}